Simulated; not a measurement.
{"formula": "Mg2Cu3Si", "space_group": "P6_3/mmc", "property": "optical response and colour of a metal", "method": {"name": "r²SCAN", "program": "dft", "known_error": "In our tests on 21 metals, its reflectance near 633 nm missed the measured one by 4 percentage points in the median, but by 19 to 28 in copper, TiN and AuAl₂, and in an earlier test by 38 in VN."}, "notes": ["The spectrum is that of independent particles, without local fields or spin–orbit coupling. The free electrons' damping isn't calculated, but taken as 0.1 eV. The transitions between bands are smeared by 0.1 eV, and their lifetimes, which would smooth peaks and dips, are left out.", "A reflectance is a flat surface's at normal incidence, and the colour is that of its mirror reflection in daylight. They and ε are means over polarisations. The film is free-standing and has that mean ε, and the sunlight is AM1.5G. The sphere is far smaller than the wavelength, and a value for a range is a mean over photon energy. The dip is the lowest clear local minimum from 390 to 750 nm, and its place is only rough.", "r²SCAN puts the filled d bands of Cu too high, so any transitions from them begin too low, in a true metal by some tenths of an eV.", "The lowest plasmon is taken as the first energy at which ε₁ rises through zero with an ε₂ under 2, or under 5 if that zero is sharp. The strongest peak of energy loss can lie far higher. Over 8 eV ε₁ often grazes zero, so the plasmon can be many eV wide, and another zero could have counted. Its energy hasn't been tested against measurement."], "structure": {"cell": {"a": 4.977, "c": 7.821}, "sites": [["Mg", "4f", "1/3", "2/3", 0.0607], ["Cu", "6h", 0.8316, 0.6632, 0.25], ["Si", "2a", 0, 0, 0]], "relaxed_in": "r²SCAN", "starting_structure": "a calculated one from the Materials Project"}, "values": {"unscreened_plasma_energy_of_free_electrons_eV": 5.42, "least_unscreened_plasma_energy_over_polarisations_eV": 4.61, "polarisation_of_plasmon_and_onset": "along c", "lowest_plasmon_eV": 16.07, "interband_onset_eV": null, "reflectance_percent": {"450 nm": 64, "550 nm": 63, "633 nm": 57, "650 nm": 57}, "permittivity_at_633_nm": {"ε1": 2.1, "ε2": 26}, "dip_in_reflectance": {"wavelength_nm": 670, "reflectance_percent": 56}, "interband_ε2": {"0.5 eV": 17, "0.75 eV": 10, "1 eV": 19, "1.25 eV": 30, "1.5 eV": 32, "2 eV": 26, "3 eV": 13, "5 eV": 5.6}, "colour_CIELAB": {"L*": 83, "a*": -4, "b*": -2, "C*": 5}, "sunlight_absorbed_by_an_opaque_piece_percent": 38, "daylight_through_a_10_nm_film_percent": 15, "width_of_hyperbolic_range_eV": 0.0, "absorption_of_a_small_sphere_in_water_um2_per_um3": {"400 to 700 nm": 13, "700 to 1350 nm": 4.7}, "mean_interband_ε2_from_800_to_2500_nm": 21}, "ground_state": {"method": "r²SCAN", "program": "dft", "energy_above_hull_meV_per_atom": 0, "magnetic_order": "none"}, "notes_on_the_results": {"notes": ["The free electrons' plasma energy is 5.42 eV (4.6 across c and 6.8 along c). The plasmon is given for light polarised along c, where the crystal conducts best. That polarisation's ε₁ first rises through zero at 1.25 eV, but with an ε₂ of 23 that is too damped to count as a plasmon. The lowest zero that is sharp, or has little loss, is the plasmon at 16.07 eV.", "Up to 8 eV, the mean ε₂ of the transitions between bands has a local peak of 33 at 1.4 eV. For light polarised along c, the ε₂ of the transitions between bands is already over 1 at 0.3 eV, the lowest energy that is looked at, so no onset is given. A clear window, in which it stays under 1 just above the plasmon, is looked for only where the plasmon lies under 5 eV.", "The absorption of a small sphere of it in water has no strong, clear peak between 0.5 and 5 eV, but rises to 89 μm² per μm³ by 5 eV. The sphere's plasmon needs ε₁ near −3.5 and a small ε₂.", "From 0.84 eV to 1.25 eV, ε₁ is negative for one polarisation and positive for another, and that is the widest of several such stretches. But to count as hyperbolic it has to be larger in size than ε₂ in both, and no such range is 0.05 eV wide. Within that stretch it comes nearest at 1.00 eV, where ε is 16 + 24i across c and −18 + 19i along c."]}, "run_times": {"this_property": ["r²SCAN single point with independent-particle optics (12 atoms, 486 k-points, 53 empty bands): 17 min on 4 vCPUs (AMD EPYC)."]}}